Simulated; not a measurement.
{"formula": "UB2", "space_group": "P6/mmm", "property": "relaxed structure and ground state", "method": {"name": "PBE0", "program": "dft", "in_general": "The crystal is relaxed with density functional theory in a plane-wave PAW code, using PBE0, a hybrid functional with a quarter of exact exchange, with spin. DFT starts from a learned potential's guess (PET-MAD or PET-OMat) where that lies near the starting structure, and from the starting structure too where the guess goes far. A few collinear magnetic orders are tried wherever a moment survives, and the relaxation keeps the starting symmetry unless such an order lowers it. All this is at 0 K, for perfectly ordered crystals, without zero-point energy, spin–orbit coupling, a Hubbard U or long-range dispersion forces. Here r²SCAN relaxes each crystal first and searches its magnetic orders. PBE0 then relaxes it again on a coarser k-mesh, and its energy is corrected to the usual mesh by the change that r²SCAN shows between the two. In HSE06, where we tested it, that leaves an error of about 2 meV per atom in an insulator, and up to 20 in a metal. Where both functionals give a crystal no moments and a gap of over 0.15 eV, and r²SCAN shows that the coarser mesh displaces its structure, that is corrected in the same way.", "caveats": ["Elemental U has several states of the f electrons in PBE0, and we haven't checked that the lowest is found. So a formation energy is less sure than usual.", "The moments on uranium are the spins alone, without the orbital moment, which opposes the spin and is usually as large or larger. The real moments on uranium, and their order, may be quite different, and in many such metals they vanish."]}, "notes": ["The moments on uranium are the spins alone, without the orbital moment, which opposes the spin and is usually as large or larger. The real moments on uranium, and their order, may be quite different, and in many such metals they vanish.", "Uranium has no stable isotope, so this crystal is radioactive.", "PBE0 began from r²SCAN's result, and ran on a coarser k-mesh. Its energy is corrected to the usual mesh by the change that r²SCAN shows between the two, which in a metal leaves it uncertain by 5 to 20 meV per atom.", "Elemental U has several states of the f electrons in PBE0, and we haven't checked that the lowest is found. So a formation energy is less sure than usual."], "values": {"volume_Å3_per_atom": 11.15, "density_g_per_cm3": 12.89, "formation_energy_eV_per_atom": -0.716, "band_gap_eV": 0.0, "magnetic_order": "antiferromagnetic", "net_spin_moment_μB_per_formula_unit": 0.0, "largest_atomic_spin_moment_μB": 1.13}, "structure": {"cell": {"a": 3.105, "c": 4.007}, "sites": [["U", "1a", 0, 0, 0], ["B", "2d", "1/3", "2/3", 0.5]], "relaxed_in": "PBE0", "starting_structure": "a measured one from the Crystallography Open Database", "before_relaxation": {"space_group": "P6/mmm", "cell": {"a": 3.13, "c": 3.989}, "sites": [["U", "1a", 0, 0, 0], ["B", "2d", "1/3", "2/3", 0.5]]}}, "measured": ["Measured at an unlisted temperature: a = 3.130 Å and c = 3.989 Å (Toth et al., Monatshefte für Chemie - Chemical Monthly, 1961; COD 1510847). The relaxed volume is 1.1% smaller."], "notes_on_the_results": {"notes": ["Relaxed UB₂: space group P6/mmm, 3 atoms in the primitive cell, 11.15 Å³ per atom, 12.89 g/cm³", "Neighbours: U has 12 B at 2.69 Å and 6 U at 3.10 Å. B has 3 B at 1.79 Å and 6 U at 2.69 Å.", "Formation energy: −0.716 eV per atom, from α-U (space group Cmcm) and α-rhombohedral B (space group R-3m).", "Magnetism: antiferromagnetic, with no net moment. Spins are parallel out to 3.10 Å, and opposed in all of the U–U pairs at 4.01 Å and in all at 5.07 Å. The spins form alternating (001) layers, 4.0 Å apart. The moments within atomic spheres, whose radii are about 0.4 of each atom's shortest bond and so grow with it, are U ±1.12 μB. r²SCAN puts a state with other moments lower, but this is the lowest that PBE0 reached. In r²SCAN itself, the best order with opposed spins lies 2.4 meV per U above parallel spins.", "A second start, with a U on the open shells, didn't converge in at least one of the states that were compared. So a lower state may have been missed, which can lie 0.2 eV per atom below this one. The d or f electrons can settle in several states. Started with a U on them, they end 71 meV per atom lower than from the usual start, before PBE0 moves any atom, and that state is given. The U itself isn't in the result.", "r²SCAN had relaxed the crystal to 11.14 Å³ per atom.", "Band gap (PBE0): none, so it is a metal."]}, "run_times": {"this_calculation": ["r²SCAN single point, 13 runs: from 2 s (3 atoms, 800 k-points) to 44 s (12 atoms, 324 k-points, spin-polarised, light settings) on 4 vCPUs (AMD EPYC), summing to 3.0 min.", "r²SCAN single point, 5 runs (spin-polarised): from 8 s (6 atoms, 3,872 k-points) to 42 s (6 atoms, 1,296 k-points) on 16 vCPUs (AMD EPYC), summing to 1.7 min.", "r²SCAN relaxation (3 atoms, 1,296 k-points, spin-polarised, 6 steps): 28 s on 4 vCPUs (AMD EPYC).", "r²SCAN relaxation, 4 runs (spin-polarised, 5 steps): from 28 s (3 atoms, 7,744 k-points) to 75 s (12 atoms, 648 k-points) on 16 vCPUs (AMD EPYC), summing to 3.4 min.", "PBE0 single point, 5 runs (spin-polarised): from 61 s (3 atoms, 800 k-points) to 14 min (6 atoms, 400 k-points) on 16 vCPUs, summing to 20 min.", "PBEsol+U single point, 13 runs (spin-polarised): from 3 s (3 atoms, 100 k-points) to 11 s (6 atoms, 50 k-points) on 4 vCPUs (AMD EPYC), summing to 66 s.", "PBEsol+U search for the lowest filling of the orbitals, 2 runs (spin-polarised, light settings): 24 s (6 atoms, 50 k-points) and 28 s (3 atoms, 100 k-points) on 4 vCPUs (AMD EPYC).", "PBE0 single point, with its SCF unconverged, 2 runs (3 atoms, 800 k-points, spin-polarised): 33 to 57 s each on 16 vCPUs (AMD EPYC).", "PBE0 relaxation, 3 runs (spin-polarised): from 3.6 min (3 atoms, 800 k-points, 6 steps) to 17 min (6 atoms, 400 k-points, 5 steps) on 16 vCPUs (AMD EPYC), summing to 25 min.", "Together these used 14 vCPU-hours."]}}